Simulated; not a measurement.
{"formula": "HgAuAsS3", "space_group": "Cc", "property": "orbital make-up of the electronic states", "method": {"name": "r²SCAN+rVV10, with Löwdin's projections of the states", "program": "our DFT code", "known_error": "In our tests on 61 crystals, our DFT code and VASP agreed within 0.05 eV on a centre and 1 point on a share nine times in ten, but another choice of orbitals often changes a share by 10 to 60% of itself, and typically moves a centre by 0.1 eV, or by 0.3 for an early metal's d and 0.7 for a metal's p."}, "notes": ["Our DFT code projects the states on free atoms' orbitals, made orthogonal by Löwdin's method, and our own script averages over energy, so counts and shares are approximate.", "A shell's centre is the mean energy of the middle 80% of its filled states, over all its element's atoms, and its marks are the means around their 10% and 90% points. Its count includes its share of the bonds, so a formally empty shell has one too.", "Energies are from the valence-band top, and states are counted down to −12 eV, or −17 for Hg 5d, As 4s, As 4p and S 3p. A shell may have gaps between its marks, so its centre is a mean and needn't be a level. Weight in a distant band can pull a mark far out, and the centre too.", "The shares of the highest filled and the lowest empty state are means over any states that are degenerate with them. Those within 0.3 eV can differ, since a flatter band nearby can outweigh that state.", "These states are calculated without spin–orbit coupling, which would split Au 5d and Hg 5d.", "The remaining notes are on the crystal's structure and ground state.", "The gap in r²SCAN+rVV10 is typically 20 to 30% too narrow, by our tests."], "caution": "Some of these results are doubtful; see the notes after them.", "values": {"filled_shells": {"Hg 5d": {"electrons_per_atom": 9.9, "centre_eV": -6.87, "lower_mark_eV": -7.4, "upper_mark_eV": -5.7}, "Au 5d": {"electrons_per_atom": 9.6, "centre_eV": -3.08, "lower_mark_eV": -5.1, "upper_mark_eV": -1.4}, "As 4s": {"electrons_per_atom": 1.8, "centre_eV": -10.56, "lower_mark_eV": -15.2, "upper_mark_eV": -2.6}, "As 4p": {"electrons_per_atom": 2.8, "centre_eV": null, "lower_mark_eV": null, "upper_mark_eV": -1.4}, "S 3p": {"electrons_per_atom": 4.6, "centre_eV": -3.19, "lower_mark_eV": -6.8, "upper_mark_eV": -0.8}}, "shares_within_0.3_eV_of_the_valence_band_top_percent": {"S 3p": 62, "Au 5d": 22, "As 4p": 3, "Hg 5d": 1, "As 4s": 1, "the rest": 12}, "shares_within_0.3_eV_of_the_conduction_band_bottom_percent": {"S 3p": 38, "As 4p": 11, "Au 5d": 4, "Hg 5d": 2, "As 4s": 2, "the rest": 43}, "shares_of_the_highest_filled_state_percent": {"S 3p": 57, "Au 5d": 26, "As 4p": 4, "Hg 5d": 1, "the rest": 12}, "shares_of_the_lowest_empty_state_percent": {"S 3p": 28, "As 4p": 17, "Hg 5d": 2, "Au 5d": 1, "As 4s": 1, "the rest": 51}}, "structure": {"cell": {"a": 6.616, "b": 11.397, "c": 7.818, "beta": 111.17}, "sites": [["Hg", "4a", 0, 0.1534, 0], ["Au", "4a", 0.0886, 0.4929, 0.5275], ["As", "4a", 0.4763, 0.3457, 0.9453], ["S", "4a", 0.114, 0.3863, 0.7923], ["S", "4a", 0.1183, -0.0011, 0.3483], ["S", "4a", 0.5264, 0.2133, 0.7459]], "relaxed_in": "r²SCAN+rVV10", "starting_structure": "a calculated one from the Alexandria database"}, "ground_state": {"method": "r²SCAN+rVV10", "program": "our DFT code", "energy_above_hull_meV_per_atom": 43, "magnetic_order": "none"}, "notes_on_the_results": {"notes": ["Part of As 4p lies far down, among the s bands, which pull its lower mark down to −12.6 eV, and can pull its centre too, which comes out at −4.72 eV, so neither is given as a value.", "The rest of the states lies in shells that aren't named, such as most elements' outer s, or in no orbital, as between the atoms. At the conduction-band bottom it is so large that the named shells are a poor description. Most metals' empty p shells aren't projected on, so their neighbours' counts and shares take in part of that weight."]}, "run_times": {"this_property": ["Our DFT code, r²SCAN+rVV10 single point with density of states (12 atoms, 100 k-points, 800-point k-mesh for the density of states): 74 s on 16 vCPUs (Intel Xeon)."]}}